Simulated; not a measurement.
{"formula": "Tl3Tm3US8", "space_group": "R-3m", "property": "refractive index and optical absorption", "method": {"name": "r²SCAN+rVV10 by independent particles, moved to HSE06's gap, without excitons, local fields, phonons or spin–orbit coupling", "program": "our DFT code", "known_error": "We have no test on magnets or with 4f electrons held in the core, and in our tests on 54 other crystals with direct gaps over 1.2 eV, it missed the refractive index measured below the gap by 3% on average."}, "notes": ["Spin–orbit coupling, which is left out, splits a partly filled f shell, and may change the gap and this spectrum markedly.", "The onsets share the error of HSE06's gap. We have no test on such magnets, and in our tests on four magnetic dioxides of actinides HSE06 missed the measured gap by 0.3 eV on average.", "The remaining notes are on the crystal's structure and ground state.", "Tm is calculated as trivalent, with its 4f electrons held in the core, so their moment and levels are left out. Its PAW file is pslibrary's, regenerated with an added f projector that was set by agreement with VASP.", "Tm's empty 4f level may really lie below the conduction band, and narrow the gap.", "A partly filled 5f shell has several states in r²SCAN, and a calculation can end in one that is up to 0.1 eV per atom above the lowest, with another gap and another ranking of the magnetic orders.", "The ground state's moments on uranium are the spins alone, without the orbital moments that spin–orbit coupling brings. The real moments on uranium, and their order, may be quite different, or they may vanish.", "r²SCAN puts the filled 5f levels of uranium too high and the empty ones too low, so the real gap may be much wider than r²SCAN's.", "r²SCAN+rVV10 can choose the wrong magnetic order, or give one to a crystal that really has none."], "caution": "Some of these results are doubtful; see the notes after them.", "values": {"refractive_index_at_long_wavelengths": 2.39, "electronic_permittivity": 5.73, "refractive_index_at_589_nm": 2.65, "refractive_index_at_589_nm_by_polarisation": {"across c": 2.73, "along c": 2.51}, "birefringence_at_long_wavelengths": 0.012, "birefringence_at_589_nm": 0.261, "abbe_number": null, "onset_of_direct_absorption_at_1_per_μm_eV": 2.1, "onset_above_band_gap_eV": 0.02, "onset_of_direct_absorption_at_10_per_μm_eV": 4.26, "direct_absorption_at_589_nm_per_μm": 1.1, "efficiency_of_an_ideal_solar_cell_0.5_μm_thick_by_direct_absorption_percent": 15.3}, "structure": {"cell": {"a": 7.876, "c": 22.412}, "sites": [["Tl", "9d", 0.5, 0, 0.5], ["Tm", "9e", 0.5, 0, 0], ["U", "3a", 0, 0, 0], ["S", "6c", 0, 0, 0.2683], ["S", "18h", 0.1674, 0.8326, 0.0653]], "relaxed_in": "r²SCAN+rVV10", "starting_structure": "a calculated one from the Alexandria database"}, "ground_state": {"method": "r²SCAN+rVV10", "program": "our DFT code", "energy_above_hull_meV_per_atom": 25, "magnetic_order_without_4f_moments": "antiferromagnetic", "kind_of_order_is_decided_in_this_method": false}, "notes_on_the_results": {"notes": ["Every transition is moved up by 1.20 eV, which makes the least direct gap 2.09 eV, as in HSE06. That is also its band gap, to within 0.02 eV.", "The transition across r²SCAN+rVV10's least direct gap is forbidden or nearly so: its Kane energy 2|p|²/m is under 0.01 eV. No transition at that point up to 3.0 eV higher has a mean Kane energy of 1 eV.", "Some polarisation reaches 1 per μm at 2.09 eV, but from 2.60 to 2.80 eV none does, and only at 2.87 eV do they all. By axis, it is first reached at 2.09 eV across c and 2.85 eV along c. In between, the strongest absorption falls back to 0.45 per μm, at 2.66 eV.", "Up to 9 eV, the mean ε₂, smoothed by 0.1 eV, has peaks of 0.54 at 2.2 eV, 0.62 at 3.1 eV and 11 at 6.4 eV.", "Light of 589 nm lies above the direct gap, so the index there is the real part of a complex one, which we haven't tested and which can change fast with the wavelength. The mean index doesn't rise from 656 nm to 486, where it is 2.52 and 2.52, so it has no Abbe number.", "Sunlight (AM1.5G) offers 12.8 mA/cm² above the band gap of 2.08 eV, of which a film 500 nm thick on a mirror, with no reflection at its front, absorbs 9.4. With only the radiative loss of a perfect absorber with that gap, a film's efficiency would be 15.3%. That is as uncertain as the absorption near the edge.", "The shift exceeds the gap that it corrects, so the strength of the absorption near the edge is uncertain. Where that absorption is strong, the index is uncertain too, even at long wavelengths. In a magnet one shift for all transitions is crude, and those within an ion's own shell, which colour many such crystals, are missing. Its magnetic order, with its orbitals, has less symmetry than the given structure, and so adds to any difference between polarisations. Domains, or warmth, would average that part out. With Tl and uranium, spin–orbit coupling could lower the edge by anything from almost nothing to about 1.2 eV, and no value from this spectrum is corrected for that. If p, d or f levels of Tl and uranium form a band edge, spin–orbit coupling mixes them, which can brighten a weak or forbidden transition, though not one that parity forbids, and can shrink the spread between polarisations. The 4f electrons of Tm are held in the core, so every transition from or to them is missing, and the real crystal can absorb light below these onsets. r²SCAN+rVV10 misplaces the f levels of uranium, so the transitions from or to them are unreliable.", "The order of its spins splits polarisations that the given structure makes alike, so the spread of the onsets is unsure, and the birefringence may owe something to that order.", "A weaker band lies below the main absorption, and the onset at 1 per μm may be either's.", "The remaining notes are on the crystal's structure and ground state.", "A distortion to a lower symmetry strains the crystal by up to 0.3%, which is averaged out in the structure that is given."]}, "run_times": {"this_property": ["Our DFT code, HSE06 single point with band energies, 2 runs (30 atoms, 15 k-points, bands at 7 k-points, spin-polarised): 17 to 24 min each on 32 vCPUs (AMD EPYC).", "Our DFT code, PBEsol+U single point, 2 runs (30 atoms, 4 k-points, spin-polarised): 19 to 44 s each on 4 vCPUs (AMD EPYC).", "Our DFT code, PBEsol+U single point (30 atoms, 4 k-points, spin-polarised): 2.4 min on 16 vCPUs (AMD EPYC).", "Our DFT code, PBEsol+U search for the lowest filling of the orbitals (30 atoms, 4 k-points, spin-polarised, light settings): 3.5 min on 4 vCPUs (AMD EPYC).", "Our DFT code, r²SCAN+rVV10 single point with independent-particle optics, with its SCF unconverged (30 atoms, 64 k-points, 198 empty bands, spin-polarised): 4.0 min on 16 vCPUs (AMD EPYC).", "Our DFT code, r²SCAN+rVV10 single point with independent-particle optics (30 atoms, 64 k-points, 198 empty bands, k·p interpolation between the k-points, spin-polarised): 24 min on 32 vCPUs (AMD EPYC).", "Our DFT code, r²SCAN+rVV10 single point with independent-particle optics (30 atoms, 64 k-points, 1 k-point for the optics, 100 empty bands, spin-polarised): 8.0 min on 16 vCPUs (AMD EPYC).", "Together these used 39 vCPU-hours."]}}